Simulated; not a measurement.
{"formula": "BaZnSb2", "space_group": "Pnma", "property": "relaxed structure and formation energy", "method": {"name": "r²SCAN+rVV10", "program": "dft"}, "notes": ["A learned potential took the relaxation's first steps, and DFT finished it. No distortion of lower symmetry was looked for, except any that an order of spins or orbitals brings, so the crystal may be unstable against one.", "The values with spin–orbit coupling rest on a further run, with no atom moved. All the others leave it out.", "The hull is built from a list of measured and predicted phases of these elements, in the same method. Most of those were relaxed by a learned potential and then loosely by DFT, which in a few left the potential's cell as it was.", "The states at the Fermi level are averaged over about 0.1 eV.", "A label such as Sb1 counts that element's sites, in the structure's order.", "The formation energy is relative to bcc Ba, hcp Zn and rhombohedral Sb."], "values": {"formation_energy_eV_per_atom": -0.757, "energy_above_hull_meV_per_atom": 0, "cohesive_energy_eV_per_atom": 3.13, "band_gap_eV": 0.0, "states_at_fermi_level_per_eV_per_atom": 0.07, "unenhanced_sommerfeld_coefficient_mJ_per_K2_per_mol_of_atoms": 0.17, "density_g_per_cm3": 6.17, "volume_Å3_per_atom": 30.03, "magnetic_order": "none", "formation_energy_with_spin_orbit_eV_per_atom": -0.758, "band_gap_with_spin_orbit_eV": 0.0, "states_at_fermi_level_with_spin_orbit_per_eV_per_atom": 0.09, "dimensions_of_bonding": 3, "is_polar": false, "nearest_neighbours_Å": {"Zn–Sb": 2.74, "Sb–Sb": 2.93, "Ba–Sb": 3.53}, "neighbours": {"Ba": "8 Sb at 3.53 to 3.63 Å and 4 Zn (2 at 3.85, 1 at 3.88 and 1 at 3.89 Å)", "Zn": "4 Sb (2 at 2.74, 1 at 2.76 and 1 at 2.77 Å), 4 Zn at 3.18 Å and 4 Ba (2 at 3.85, 1 at 3.88 and 1 at 3.89 Å)", "Sb1": "4 Sb (2 at 2.93 and 2 at 3.44 Å, the nearest two 99° apart) and 4 Ba (1 at 3.54, 1 at 3.61 and 2 at 3.63 Å)", "Sb2": "4 Zn (2 at 2.74, 1 at 2.76 and 1 at 2.77 Å) and 4 Ba (2 at 3.53 and 2 at 3.54 Å)"}, "lowest_mixture_of_other_formulas": [{"formula": "BaZn2Sb2", "space_group": "Pnma", "share_of_atoms": 0.625, "formation_energy_eV_per_atom": -0.667, "structure_is_from": "the Materials Project"}, {"formula": "BaSb2", "space_group": "P2_1/m", "share_of_atoms": 0.375, "formation_energy_eV_per_atom": -0.903, "structure_is_from": "the Materials Project"}], "energy_above_that_mixture_meV_per_atom": -2}, "measured": ["Measured on BaZnSb2 (SrZnBi2 type, I4/mmm): density 6.12 g/cm³ (single crystal, X-ray density, X-ray diffraction)."], "structure": {"cell": {"a": 23.823, "b": 4.45, "c": 4.532}, "sites": [["Ba", "4c", 0.1178, 0.25, 0.2214], ["Zn", "4c", 0.2502, 0.25, 0.7201], ["Sb", "4c", 0.0017, 0.25, 0.71], ["Sb", "4c", 0.3167, 0.25, 0.2199]], "relaxed_in": "r²SCAN+rVV10", "before_relaxation": {"source": "a guess, made by putting other elements into another crystal's structure, and relaxing or resizing it with learned potentials", "space_group": "Pnma", "cell": {"a": 23.721, "b": 4.495, "c": 4.548}, "sites": [["Ba", "4c", 0.1171, 0.25, 0.2203], ["Zn", "4c", 0.2501, 0.25, 0.7187], ["Sb", "4c", 0.0011, 0.25, 0.7111], ["Sb", "4c", 0.3166, 0.25, 0.2191]]}}, "notes_on_the_results": {"notes": ["Another structure of this formula, one from the Materials Project in space group I4/mmm, lies 8 meV per atom above the crystal.", "The relaxed crystal is itself among the listed phases, one built by analogy.", "No moments survive from a start with parallel spins.", "It has no gap, as the valence and conduction bands overlap, by at least 0.23 eV.", "With spin–orbit coupling it has no gap, as the valence and conduction bands overlap by at least 0.17 eV. Without it there is none, as they overlap by at least 0.23 eV. The two overlaps come from different k-points, so a change in them needn't all be the coupling's."], "on_the_method": {"known_error": "On compounds with a large volume per atom in our tests, it missed measured formation enthalpies by 0.06 eV per atom and volumes by 1.7% on average. Its competing phases and elements may have used any of our builds. Put on one zero, their energies agreed within 0.13 meV per atom in nine of ten, but about one magnetic run in fifty ended in another state."}}, "run_times": {"relaxation_and_ground_state": ["The learned potential PET-MAD, first guess at the structure, which DFT may not use (16 atoms): 14 s on 4 vCPUs (AMD EPYC).", "r²SCAN+rVV10 single point, 2 runs (16 atoms): 18 s (64 k-points, light settings) and 25 s (25 k-points, spin-polarised) on 4 vCPUs (AMD EPYC).", "r²SCAN+rVV10 single point, 2 runs (16 atoms): 14 s (64 k-points, spin-polarised, light settings) and 28 s (216 k-points) on 16 vCPUs (AMD EPYC).", "r²SCAN+rVV10 relaxation, 2 runs (16 atoms, 7 steps): 24 s (72 k-points) and 53 s (216 k-points) on 16 vCPUs (AMD EPYC).", "r²SCAN+rVV10 single point with band energies, 3 runs (16 atoms, 98 k-points): from 13 s (bands at 7 k-points) to 28 s (bands at 116 k-points) on 16 vCPUs (AMD EPYC), summing to 55 s.", "r²SCAN+rVV10 single point with density of states (16 atoms, 50 k-points, 400-point k-mesh for the density of states): 23 s on 16 vCPUs (AMD EPYC).", "r²SCAN+rVV10+SOC single point with density of states (16 atoms, 50 k-points, 400-point k-mesh for the density of states): 47 s on 16 vCPUs (AMD EPYC).", "r²SCAN+rVV10+SOC single point with band energies (16 atoms, 50 k-points, bands at 14 k-points): 31 s on 16 vCPUs (AMD EPYC).", "Together these used 77 vCPU-minutes."]}}